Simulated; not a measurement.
{"formula": "FrNiPdF5", "space_group": "Imma", "property": "electric field gradients and quadrupole couplings", "method": {"name": "r²SCAN+U (U = 2.4 eV on Ni)", "program": "our DFT code", "known_error": "In our tests on 74 crystals, none a known magnet or with a U, 83 quadrupole couplings lay typically 10% from the measured ones, but small ones can be far off, and in four salts with nearly degenerate d orbitals Fe's Mössbauer splittings were mostly 1.6 to 3 times too large."}, "notes": ["The gradients are for atoms at rest. Vzz is the tensor's principal value of largest size. A coupling is the size of eQVzz/h, for the isotope's tabulated quadrupole moment Q (Stone, IAEA, INDC(NDS)-0833, 2021). A site's number counts its element's sites in the structure's order.", "The gradient at Ni is less sure than the known error says. In our repeats of gradients over 0.3 × 10²¹ V/m² that passed our other checks, our DFT code's and VASP's sizes differed by over a quarter at 17 of 48 sites of Ni and 12 of 44 of Ir, against 4% of all others.", "We haven't compared a gradient at Fr with measurement, so the known error doesn't cover it.", "The gradients are those of the magnetic state, whose order, uneven filling of the orbitals or slight distortion can give a site a gradient or an asymmetry that the structure's symmetry forbids. Where it makes a site's atoms differ, the largest is given. An NQR line leaves out the hyperfine field of that order, which would split it.", "The values leave out spin–orbit coupling.", "The remaining notes are on the crystal's structure and ground state.", "Nearly all the compounds of Fr from which the hull is built are copies of like elements' compounds, so a missing competing phase is likelier than usual.", "In our tests on five chlorides and bromides, the gap in r²SCAN with a U was up to 1.5 eV too narrow. We have tested no fluoride, whose gap may be several eV too narrow.", "r²SCAN+U can choose the wrong magnetic order, or give one to a crystal that really has none."], "values": {"sites": {"Fr": {"Vzz_1e21_V_per_m2": 17.4, "asymmetry": 0.15}, "Ni": {"Vzz_1e21_V_per_m2": -1.74, "asymmetry": 0.34, "Vzz_axis": "towards a neighbouring F", "isotope": "61Ni", "quadrupole_coupling_size_MHz": 6.81, "highest_NQR_line_MHz": 3.47}, "Pd": {"Vzz_1e21_V_per_m2": null}, "F1": {"Vzz_1e21_V_per_m2": 9.69, "asymmetry": 0.27}, "F2": {"Vzz_1e21_V_per_m2": 14.9, "asymmetry": 0.34}}}, "structure": {"cell": {"a": 6.677, "b": 7.549, "c": 10.549}, "sites": [["Fr", "4e", 0, 0.25, 0.6212], ["Ni", "4a", 0, 0, 0], ["Pd", "4c", 0.25, 0.25, 0.25], ["F", "4e", 0, 0.25, 0.9318], ["F", "16j", 0.221, 0.0635, 0.1205]], "relaxed_in": "r²SCAN+U (U = 2.4 eV on Ni)", "starting_structure": "a guess, made by putting other elements into another crystal's structure, with its cell estimated from like compounds, by learned potentials and a fit to DFT's volumes"}, "ground_state": {"method": "r²SCAN+U", "program": "our DFT code", "energy_above_hull_meV_per_atom": 0, "magnetic_order": "antiferromagnetic"}, "notes_on_the_results": {"notes": ["In 10²¹ V/m², Vzz comes out as −27.7 (asymmetry 0.01) at Pd. That isn't given as a value, since it's what is left of large parts that cancel, on which our codes have disagreed.", "By Löwdin's projections, Ni's d orbitals hold 8.18 electrons, and dxy + dx²−y² − (dxz + dyz)/2 − dz² is −0.02, with z along the axis of Vzz. These counts move charge from anions to cations, so they compare only between sites with like neighbours, and to about 0.03 electron. A positive imbalance makes Vzz more positive, but uneven p orbitals, which aren't counted, often outweigh it."]}, "run_times": {"this_property": ["Our DFT code, r²SCAN+U single point with electric field gradients (16 atoms, 144 k-points, spin-polarised): 18 s on 16 vCPUs (AMD EPYC).", "Our DFT code, r²SCAN+U single point (16 atoms, 144 k-points, spin-polarised): 52 s on 16 vCPUs (Intel Xeon).", "Together these used 19 vCPU-minutes."]}}